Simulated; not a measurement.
{"formula": "NaBiCu2F8", "space_group": "I422", "property": "relaxed structure and formation energy", "method": {"name": "r²SCAN", "program": "dft", "known_error": "On oxides and halides in our tests, it missed measured formation enthalpies by 0.07 eV per atom and volumes by 1% on average. Its competing phases and elements may have used any of our builds. Put on one zero, their energies agreed within 0.13 meV per atom in nine of ten, but about one magnetic run in fifty ended in another state."}, "notes": ["A learned potential took the relaxation's first steps, and DFT finished it. No distortion of lower symmetry was looked for, except any that an order of spins or orbitals brings, so the crystal may be unstable against one.", "The values with spin–orbit coupling rest on a further run, with no atom moved and the spins started along c. All the others leave it out. In our tests on four compounds of Pb, formation energies lay 0.12 eV per atom below measured enthalpies on average without the coupling, and 0.03 below with it.", "The hull is built from a list of measured and predicted phases of these elements, in the same method. Most of those were relaxed by a learned potential and then loosely by DFT, which in a few left the potential's cell as it was.", "In our tests the cohesive energies of 22 transition metals missed by 0.4 eV per atom on average, and a compound carries its elements' errors in proportion.", "Without spin–orbit coupling, which lowers free atoms of Tl, Pb, Bi and Po, the cohesive energy is too high.", "Through its 8 F, Na shares edges with 4 Bi, and corners with 8 Cu. Through its 8 F, Bi shares edges with 4 Na, and corners with 8 Cu. Through its 4 F, Cu shares corners with 4 Na and 4 Bi.", "The formation energy is relative to bcc Na, rhombohedral Bi, fcc Cu and F₂ molecules.", "Our list of phases has no other structure of this formula, so none was compared.", "Its gap is called direct or indirect in the zone of the magnetic cell, which is twice as large as the crystal's primitive cell and folds its bands.", "r²SCAN can choose the wrong magnetic order, or give one to a crystal that really has none."], "caution": "Some of these results are doubtful; see the notes after them.", "structure": {"cell": {"a": 5.432, "c": 10.415}, "sites": [["Na", "2a", 0, 0, 0], ["Bi", "2b", 0, 0, 0.5], ["Cu", "4d", 0, 0.5, 0.25], ["F", "16k", 0.1737, 0.3185, 0.6239]], "relaxed_in": "r²SCAN", "before_relaxation": {"source": "a calculated one, made by putting other elements into a structure from the Materials Project or the Crystallography Open Database and relaxing it with the learned potential PET-OMat", "space_group": "I422", "cell": {"a": 5.547, "c": 10.535}, "sites": [["Na", "2a", 0, 0, 0], ["Bi", "2b", 0, 0, 0.5], ["Cu", "4d", 0, 0.5, 0.25], ["F", "16k", 0.1688, 0.3173, 0.6231]]}}, "values": {"formation_energy_eV_per_atom": -2.308, "energy_above_hull_meV_per_atom": 0, "cohesive_energy_eV_per_atom": 3.82, "band_gap_eV": 2.29, "gap_is_direct": true, "least_direct_gap_eV": 2.29, "density_g_per_cm3": 5.52, "volume_Å3_per_atom": 12.8, "magnetic_order": "antiferromagnetic", "kind_of_order_is_decided_in_this_method": true, "net_moment_μB_per_formula_unit": 0.0, "formation_energy_with_spin_orbit_eV_per_atom": -2.257, "band_gap_with_spin_orbit_eV": 2.22, "dimensions_of_bonding": 3, "is_polar": false, "nearest_neighbours_Å": {"Cu–F": 1.89, "Bi–F": 2.36, "Na–F": 2.4}, "neighbours": {"Na": "8 F at 2.40 Å", "Bi": "8 F at 2.36 Å", "Cu": "4 F at 1.89 Å [CuF₄ square]", "F": "1 Cu at 1.89 Å, 1 Bi at 2.36 Å and 1 Na at 2.40 Å"}, "shortest_distances_of_other_pairs_Å": {"Na–Cu": 3.76, "Bi–Cu": 3.76, "Na–Bi": 3.84, "Cu–Cu": 3.84}, "lowest_mixture_of_other_formulas": [{"formula": "CuF2", "space_group": "P2_1/c", "share_of_atoms": 0.5, "formation_energy_eV_per_atom": -1.833, "structure_is_from": "the Materials Project"}, {"formula": "NaBiF4", "space_group": "P3", "share_of_atoms": 0.5, "formation_energy_eV_per_atom": -2.763, "structure_is_from": "our own calculations"}], "energy_above_that_mixture_meV_per_atom": -11}, "notes_on_the_results": {"notes": ["The relaxed crystal is itself among the listed phases, one from our own calculations.", "Without a U, the gap in r²SCAN of a compound with moments on an open d shell can be several times too narrow."]}, "run_times": {"relaxation_and_ground_state": ["r²SCAN single point, 13 runs: from 8 s (12 atoms, 36 k-points, light settings) to 52 s (12 atoms, 256 k-points, spin-polarised) on 4 vCPUs (Intel Xeon), summing to 5.4 min.", "r²SCAN single point (24 atoms, 128 k-points, spin-polarised): 17 s on 16 vCPUs (AMD EPYC).", "r²SCAN relaxation (12 atoms, 75 k-points, spin-polarised, 5 steps): 30 s on 4 vCPUs (Intel Xeon).", "r²SCAN single point with band energies, 2 runs (24 atoms, 128 k-points, spin-polarised): 15 s (bands at 11 k-points) and 22 s (bands at 43 k-points) on 16 vCPUs (AMD EPYC).", "r²SCAN single point with band energies (24 atoms, 18 k-points, bands at 10 k-points, spin-polarised): 31 s on 4 vCPUs (Intel Xeon).", "r²SCAN+SOC single point with band energies (24 atoms, 18 k-points, bands at 10 k-points): 15 s on 16 vCPUs (AMD EPYC).", "Together these used 44 vCPU-minutes."]}}